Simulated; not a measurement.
{"formula": "Ho3ReB7", "space_group": "Cmcm", "property": "barrier to an atom's migration", "of": {"atom": "B", "mechanism": "vacancy", "path": "the easiest"}, "method": {"name": "r²SCAN in a supercell, on paths from nudged elastic bands in the learned potential PET-OMat", "program": "Our DFT code, with UPET 0.3.1 and ASE 3.30 for the paths", "known_error": ""}, "notes": ["The barrier is the least energy, above the lowest form of one isolated vacancy, at which the hops that were found join into an endless path. The energy to make the vacancy, its binding to other defects, and zero-point motion are left out.", "The supercell has 66 atoms and repeats every 9.3 Å, with the crystal's lattice held. The vacancy is neutral, since the crystal is a metal.", "The potential's own figures and the size corrections come from structures that the learned potential PET-OMat relaxed and DFT didn't. The potential was trained on PBE.", "Each energy has its own size correction, for the strain between the defect and its periodic copies, which the potential finds in a cell of 264 atoms.", "PET-OMat takes no spins as input, and learned mostly from parallel ones.", "An element's sites are numbered in the order in which the structure lists them.", "The search follows a limited number of forms and hops, and can miss a lower path.", "Fixed settings of the search for hops, unless a run says otherwise: BFGS relaxes the defect's forms to 0.015 eV/Å or for 150 steps, whichever comes first. Each hop is first relaxed halfway along, in up to 5 of the roomiest ways past the atoms in between. Only hops that may bear on a barrier, and a few more, get a band, by one of those ways. Another way gets one only if its middle lies below that band's top, so a lower way can be missed. A band starts with 5 to 9 images between its ends, and has springs of 1 eV/Å² and the improved tangent. FIRE moves it to 0.3 eV/Å or for 25 steps, and then, with its top image climbing and looser limits for the others, to 0.04 eV/Å or for 80 steps. A band that passes a resting place is split there. A top image that hasn't settled is then moved on its own, by BFGS. A hop is given up if its ends relax to other places, if over 0.12 eV/Å is left on its top image, or if an atom jumps over 2.2 Å between images. In a larger cell BFGS relaxes each form and saddle to 0.01 eV/Å or for 110 steps, with a saddle kept from moving along its unstable mode, or along its band if none is found. It counts as lost there if its fastest atom's distance to one of its 4 nearest neighbours changes by over 0.3 Å. Any band still running 120 minutes into the search is stopped, and so is any relaxation at 180 minutes.", "Fixed settings of the denser bands in PET-OMat: up to 12 hops that still have no saddle, and may decide the easiest path or the barrier that was asked for, get such bands from two starts, and keep the lower. Those have 7 to 35 images between their ends, whatever number the run has set, and springs of 5 eV/Å². FIRE moves them whole for up to 250 steps, and only then do their top images climb, by BFGS. They are given up 220 minutes into the search, and in this potential the search's other two limits on time are 180 minutes longer than usual.", "Fixed settings of DFT's correction of a hop: it takes up to 10 quasi-Newton steps, which start from the potential's force constants and move no atom over 0.2 Å. They end once the next is predicted to change the energy by under 0.02 eV, or 0.06 after the last that is allowed, and that change is added. A saddle whose first forces reach 0.15 eV/Å (rms) is also tested by a step off it, if any step is left.", "The values leave out spin–orbit coupling.", "The remaining notes are on the crystal's structure and ground state.", "Ho is calculated as trivalent, with its 4f electrons held in the core, so their moment and levels are left out. Its PAW file is pslibrary's, regenerated with an added f projector that was set by agreement with VASP."], "caution": "Some of these results are doubtful; see the notes after them.", "structure": {"cell": {"a": 3.515, "b": 15.692, "c": 9.309}, "sites": [["Ho", "4c", 0, 0.2421, 0.25], ["Ho", "8f", 0, 0.1051, 0.5597], ["Re", "4c", 0, 0.0531, 0.25], ["B", "4c", 0, 0.456, 0.25], ["B", "8f", 0, 0.2727, 0.5342], ["B", "8f", 0, 0.368, 0.6504], ["B", "8f", 0, 0.4797, 0.5955]], "relaxed_in": "r²SCAN", "starting_structure": "a calculated one from the Materials Project"}, "values": {"barrier_eV": 2.93, "path_crosses_the_crystal": "in the ac plane", "hops_calculated_in_DFT": [{"between": "B2 and B2", "length_Å": 2.0, "saddle_above_the_lowest_form_eV": 2.93}], "energy_above_the_lowest_form_eV": {"B1": 0.0, "B2": 0.07}, "neighbours_of_the_moving_atom": {"at_the_limiting_saddle": "4 Ho at 2.53 Å and 4 B at 2.66 to 2.95 Å", "nearest_other_atom_there": "Ho at 3.41 Å", "nearest_Ho_there_had_they_not_moved": "2.50 Å", "nearest_Ho_when_it_is_on_its_lattice_site": "6 at 2.64 to 2.74 Å"}, "size_correction_in_the_barrier_eV": -0.07, "by_the_learned_potential_alone": {"barrier_eV": 2.95, "energies_along_the_limiting_hop_without_size_correction_eV": [0.0, 0.73, 2.17, 2.99, 2.07, 0.68, 0.0], "limiting_hop_bows_by_Å": 0.0}}, "ground_state": {"method": "r²SCAN", "program": "our DFT code", "energy_above_hull_meV_per_atom": 0, "magnetic_order_without_4f_moments": "ferromagnetic", "kind_of_order_is_decided_in_this_method": false}, "notes_on_the_results": {"notes": ["As the potential relaxes it, without DFT, the vacancy is lowest at B2. It is 0.07 eV higher at B1, 0.66 eV higher at B3 and 0.80 eV higher at B4.", "The potential's figures are counted from its own lowest form, which it puts 0.07 eV below the one that is lowest in r²SCAN.", "The path that was followed crosses the crystal along a. With other hops, which only the potential followed here and puts no higher than the limiting one, a path crosses the crystal in the ac plane.", "The vacancy and the saddle were both started with a spin, and ended with none.", "On the potential's vacancy and saddle, r²SCAN found forces of 0.15 eV/Å (rms). Relaxing them in r²SCAN moved atoms by up to 0.06 Å. That took 1 step for the vacancy and 1 step for the saddle.", "Of 6 candidate hops, the potential has a finished band for each. With no correction for the cell's size, it has the limiting hop's top at 2.99 eV. The lowest hops that this calculation left to the potential are one from B1 to B4, of 1.76 Å in the bc plane, with its top at 1.54 eV; one from B3 to B4, of 1.83 Å along ⟨021⟩, at 2.34 eV; one from B3 to B3, of 1.86 Å along c, at 2.53 eV.", "Joining hops into one network in all three directions takes 3.44 eV, by a calculation that rests partly on structures which only the potential relaxed.", "In the supercell the potential has 2.99 eV for the saddle that limits its own easiest path, and on the same structures, with no atom moved, a second potential, MACE-MPA-0, has 2.62 eV.", "The remaining notes are on the crystal's structure and ground state.", "The magnetic order is undecided, since the lowest states are too close to rank with confidence. DFT often gives a metal weak moments, outside its 4f shells, that the real one lacks, so this one's may not be real. In the real crystal, ordered 4f spins can induce such weak moments, and set their order.", "A further run with spin–orbit coupling ended with markedly other moments than the ground state's, which may or may not be the coupling's doing."]}, "run_times": {"this_property": ["The learned potential PET-OMat, relaxations and nudged elastic bands for a vacancy's hops, then single points of the smaller cell in MACE-MPA-0 (65 atoms, at least 6 paths, minima and saddles relaxed again with 263 atoms): 2.8 min on 16 vCPUs (Intel Xeon).", "The learned potential PET-OMat, finite-difference Hessian to precondition DFT's steps, 3 runs (65 atoms): 58 to 59 s each on 4 vCPUs (AMD EPYC), summing to 2.9 min.", "Our DFT code, r²SCAN single point, 12 runs (65 atoms, 72 k-points, spin-polarised): 2.0 to 10 min each on 16 vCPUs, summing to 66 min.", "Together these used 19 vCPU-hours."]}}